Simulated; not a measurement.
{"formula": "HfTa5Mn6", "space_group": "Cmmm", "property": "optical response and colour of a metal", "method": {"name": "r²SCAN", "program": "dft", "known_error": "In our tests on 21 metals, its reflectance near 633 nm missed the measured one by 4 percentage points in the median, but by 19 to 28 in copper, TiN and AuAl₂, and in an earlier test by 38 in VN."}, "notes": ["The spectrum is that of independent particles, without local fields or spin–orbit coupling. The free electrons' damping isn't calculated, but taken as 0.1 eV. The transitions between bands are smeared by 0.1 eV, and their lifetimes, which would smooth peaks and dips, are left out.", "A reflectance is a flat surface's at normal incidence, and the colour is that of its mirror reflection in daylight. They and ε are means over polarisations. The film is free-standing and has that mean ε, and the sunlight is AM1.5G. The sphere is far smaller than the wavelength, and a value for a range is a mean over photon energy.", "The lowest plasmon is taken as the first energy at which ε₁ rises through zero with an ε₂ under 2, or under 5 if that zero is sharp. The strongest peak of energy loss can lie far higher. Over 8 eV ε₁ often grazes zero, so the plasmon can be many eV wide, and another zero could have counted. Its energy hasn't been tested against measurement."], "structure": {"cell": {"a": 4.323, "b": 12.968, "c": 6.122}, "sites": [["Hf", "2a", 0, 0, 0], ["Ta", "2d", 0, 0, 0.5], ["Ta", "4i", 0, 0.3325, 0], ["Ta", "4j", 0, 0.3333, 0.5], ["Mn", "4l", 0, 0.5, 0.255], ["Mn", "8n", 0, 0.1689, 0.2525]], "relaxed_in": "r²SCAN", "starting_structure": "a guess, made by putting other elements into another crystal's structure, and relaxing or resizing it with learned potentials"}, "values": {"unscreened_plasma_energy_of_free_electrons_eV": 4.71, "least_unscreened_plasma_energy_over_polarisations_eV": 4.53, "polarisation_of_plasmon_and_onset": "none, as they are those of the mean ε", "lowest_plasmon_eV": 22.01, "interband_onset_eV": null, "reflectance_percent": {"450 nm": 60, "550 nm": 58, "633 nm": 57, "650 nm": 57}, "permittivity_at_633_nm": {"ε1": 21, "ε2": 33}, "interband_ε2": {"0.5 eV": 5.0, "0.75 eV": 8.8, "1 eV": 10, "1.25 eV": 12, "1.5 eV": 21, "2 eV": 34, "3 eV": 30, "5 eV": 14}, "colour_CIELAB": {"L*": 81, "a*": 0, "b*": -2, "C*": 2}, "sunlight_absorbed_by_an_opaque_piece_percent": 44, "daylight_through_a_10_nm_film_percent": 11, "width_of_hyperbolic_range_eV": 0.0, "absorption_of_a_small_sphere_in_water_um2_per_um3": {"400 to 700 nm": 6.8, "700 to 1350 nm": 2.6}, "mean_interband_ε2_from_800_to_2500_nm": 11}, "ground_state": {"method": "r²SCAN", "program": "dft", "energy_above_hull_meV_per_atom": 31, "magnetic_order": "none"}, "notes_on_the_results": {"notes": ["The free electrons' plasma energy is 4.71 eV (4.8 along a, 4.5 along b and 4.8 along c). The mean ε₁ first rises through zero at 0.82 eV, but with an ε₂ of 14 that is too damped to count as a plasmon. The lowest zero that is sharp, or has little loss, is the plasmon at 22.01 eV.", "Up to 8 eV, the mean ε₂ of the transitions between bands has local peaks of 36 at 2.4 eV and 19 at 4.7 eV. It is already over 1 at 0.3 eV, the lowest energy that is looked at, so no onset is given. A clear window, in which it stays under 1 just above the plasmon, is looked for only where the plasmon lies under 5 eV.", "Between 0.5 and 5 eV, a small sphere of it in water absorbs with its most prominent peak at 4.32 eV, where its cross-section for each volume is 36 μm² per μm³ and ε is −2.1 + 12i for the polarisation that absorbs most. The sphere's plasmon needs ε₁ near −3.5 and a small ε₂.", "From 2.94 eV to 3.01 eV, ε₁ is negative for one polarisation and positive for another. But to count as hyperbolic it has to be larger in size than ε₂ in both, and no such range is 0.05 eV wide. Within that stretch it comes nearest at 2.95 eV, where ε is −0.09 + 31i along a, −0.35 + 31i along b and 0.39 + 30i along c."]}, "run_times": {"this_property": ["r²SCAN single point with independent-particle optics (12 atoms, 360 k-points, 180-point k-mesh for the optics, 206 bands, k·p interpolation between the k-points): 2.8 min on 4 vCPUs (AMD EPYC)."]}}